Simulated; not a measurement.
{"formula": "DyRhGe2", "space_group": "Immm", "property": "relaxed structure and formation energy", "method": {"name": "r²SCAN", "program": "our DFT code", "known_error": "On compounds of trivalent lanthanides with 4f in the core in our tests, it missed measured volumes by 1.5% and five formation enthalpies by 0.1 eV per atom on average. Its competing phases and elements may have used any of our builds. Put on one zero, their energies agreed within 0.13 meV per atom in nine of ten, but about one magnetic run in fifty ended in another state."}, "notes": ["A learned potential took the relaxation's first steps, and DFT finished it. No distortion of lower symmetry was looked for, except any that an order of spins or orbitals brings, so the crystal may be unstable against one.", "The hull is built from a list of measured and predicted phases of these elements, in the same method. Most of those were relaxed by a learned potential and then loosely by DFT, which in a few left the potential's cell as it was.", "The states at the Fermi level are averaged over about 0.1 eV.", "A label such as Dy1 counts that element's sites, in the structure's order.", "The formation energy is relative to hcp Dy (taken without spin, though weak 5d moments would lower that metal by about 20 meV per atom in r²SCAN with 4f frozen), fcc Rh and diamond Ge.", "Dy is calculated as trivalent, with its 4f electrons held in the core, so their moment and levels are left out. Its PAW file is pslibrary's, regenerated with an added f projector that was set by agreement with VASP.", "Holding 4f in the core leaves false steps in formation energy from one lanthanide to the next. The energy above the hull mostly cancels these steps. A frozen 4f shell overstates the lanthanides' contraction."], "caution": "Some of these results are doubtful; see the notes after them.", "values": {"formation_energy_eV_per_atom": -0.903, "energy_above_hull_meV_per_atom": 0, "band_gap_eV": 0.0, "states_at_fermi_level_per_eV_per_atom": 0.25, "unenhanced_sommerfeld_coefficient_mJ_per_K2_per_mol_of_atoms": 0.58, "density_g_per_cm3": 9.12, "volume_Å3_per_atom": 18.7, "magnetic_order_without_4f_moments": "none", "dimensions_of_bonding": 3, "is_polar": false, "nearest_neighbours_Å": {"Rh–Ge": 2.43, "Ge–Ge": 2.46, "Dy–Ge": 2.95, "Dy–Rh": 3.16}, "neighbours": {"Dy1": "4 Rh at 3.16 Å and 10 Ge (4 at 3.22, 2 at 3.29 and 4 at 3.40 Å)", "Dy2": "9 Ge (6 at 2.95, 2 at 3.07 and 1 at 3.42 Å) and 6 Rh (2 at 3.21 and 4 at 3.23 Å)", "Rh": "5 Ge at 2.43 to 2.61 Å and 5 Dy (2 at 3.16, 1 at 3.21 and 2 at 3.23 Å)", "Ge1": "2 Rh at 2.44 Å, 1 Ge at 2.49 Å and 5 Dy (4 at 3.40 and 1 at 3.42 Å) [4 more Ge at 3.16 Å]", "Ge2": "1 Ge at 2.46 Å, 2 Rh at 2.48 Å and 6 Dy (2 at 2.95 and 4 at 3.22 Å)", "Ge3": "3 Rh (2 at 2.43 and 1 at 2.61 Å), 1 Ge at 2.72 Å and 4 Dy (2 at 2.95, 1 at 3.07 and 1 at 3.29 Å) [4 more Ge at 3.16 to 3.19 Å]"}, "shortest_distances_of_other_pairs_Å": {"Dy–Dy": 3.88, "Rh–Rh": 3.92}, "lowest_mixture_of_other_formulas": [{"formula": "Dy5Rh4Ge10", "space_group": "P4/mbm", "share_of_atoms": 0.792, "formation_energy_eV_per_atom": -0.87, "structure_is_from": "the Materials Project"}, {"formula": "DyRh2Ge2", "space_group": "I4/mmm", "share_of_atoms": 0.208, "formation_energy_eV_per_atom": -0.959, "structure_is_from": "the Materials Project"}], "energy_above_that_mixture_meV_per_atom": -14}, "structure": {"cell": {"a": 4.263, "b": 8.846, "c": 15.866}, "sites": [["Dy", "4g", 0, 0.2357, 0], ["Dy", "4i", 0, 0, 0.2061], ["Rh", "8l", 0, 0.2481, 0.3536], ["Ge", "4i", 0, 0, 0.4214], ["Ge", "4j", 0.5, 0, 0.0774], ["Ge", "8l", 0, 0.3464, 0.1982]], "relaxed_in": "r²SCAN", "before_relaxation": {"source": "a calculated one from the Open Quantum Materials Database", "space_group": "Immm", "cell": {"a": 4.299, "b": 8.935, "c": 15.926}, "sites": [["Dy", "4g", 0, 0.2312, 0], ["Dy", "4i", 0, 0, 0.2065], ["Rh", "8l", 0, 0.2489, 0.3532], ["Ge", "4i", 0, 0, 0.4208], ["Ge", "4j", 0.5, 0, 0.0782], ["Ge", "8l", 0, 0.3473, 0.1977]]}}, "notes_on_the_results": {"notes": ["Learned potentials relaxed some other structures of this formula and put them higher, and DFT didn't calculate them, so one may still be lower. The nearest is in space group Cmcm, and is estimated to lie about 55 meV per atom higher.", "The relaxed crystal is itself among the listed phases, one built by analogy with a form of DyIrGe₂.", "No lower state came from starting with parallel spins.", "Its electrons could fill whole bands, but these overlap the next by at least 1.85 eV."]}, "run_times": {"relaxation_and_ground_state": ["Our DFT code, r²SCAN single point, 2 runs (16 atoms): 13 s (120 k-points, light settings) and 28 s (40 k-points, spin-polarised) on 4 vCPUs (AMD EPYC).", "Our DFT code, r²SCAN single point, 3 runs (16 atoms): from 11 s (120 k-points, spin-polarised, light settings) to 17 s (288 k-points) on 16 vCPUs (AMD EPYC), summing to 39 s.", "Our DFT code, r²SCAN relaxation (16 atoms, 135 k-points, 5 steps): 17 s on 16 vCPUs (AMD EPYC).", "Our DFT code, r²SCAN single point with band energies (16 atoms, 160 k-points, bands at 176 k-points): 25 s on 16 vCPUs (AMD EPYC).", "Together these used 24 vCPU-minutes."]}}